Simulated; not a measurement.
{"formula": "Ni3Rh8", "space_group": "C2/m", "property": "plasma frequency and Fermi velocity", "method": {"name": "r²SCAN", "program": "Our DFT code and BoltzTraP2 26.3.1", "known_error": "In our tests on 28 metals, its plasma frequencies missed the measured ones by 13% in the median and were mostly too high, most of all in the magnets Fe and FeSn, at 1.7 and 2.6 times the measured."}, "notes": ["BoltzTraP2 interpolated the bands from 4417 irreducible k-points. The sums over the Fermi surface are at 300 K, without spin–orbit coupling. The plasma frequency is Drude's, unscreened. All electrons are taken to have one mean free path λ, which isn't calculated. Correlations that make electrons heavier are left out.", "These are the figures of the magnetic order that is given, and can change much with that order.", "The remaining notes are on the crystal's structure and ground state.", "r²SCAN can give a metal moments that are too large, or that the real one lacks, and can choose the wrong order."], "caution": "Some of these results are doubtful; see the notes after them.", "values": {"plasma_frequency_eV": 3.25, "rms_fermi_velocity_1e5_m_per_s": 2.07, "resistivity_times_mean_free_path_1e-16_ohm_m2": 10.6, "lowest_plasma_frequency_eV": 3.14, "highest_plasma_frequency_eV": 3.33, "resistivity_times_mean_free_path_along_best_axis_1e-16_ohm_m2": 10.2, "resistivity_times_mean_free_path_along_worst_axis_1e-16_ohm_m2": 11.5}, "structure": {"cell": {"a": 8.353, "b": 3.743, "c": 9.529, "beta": 105.45}, "sites": [["Ni", "2a", 0, 0, 0], ["Ni", "4i", 0.4531, 0, 0.1773], ["Rh", "4i", 0.0926, 0, 0.6417], ["Rh", "4i", 0.1784, 0, 0.2675], ["Rh", "4i", 0.2755, 0, 0.913], ["Rh", "4i", 0.3653, 0, 0.547]], "relaxed_in": "r²SCAN", "starting_structure": "a calculated one from the Alexandria database"}, "ground_state": {"method": "r²SCAN", "program": "our DFT code", "energy_above_hull_meV_per_atom": 40, "magnetic_order": "antiferromagnetic"}, "repeats": [{"of": "a sum over the Fermi surface", "report": ["Fermi surface at 300 K, on the structure that our DFT code relaxed, by BoltzTraP2 on VASP's bands in r²SCAN without spin–orbit coupling.", "The plasma frequency is 5.03 eV at 2° from [101], 4.45 along b and 4.26 at 10° from [10−1], with a root mean square of 4.59. The root-mean-square velocity is 2.57 × 10⁵ m/s. On its own k-mesh and at 300 K, this sum has 1.59 states per eV and atom at the Fermi level.", "With one mean free path for all electrons, the resistivity times that path is 5.97 × 10⁻¹⁶ Ω m² at 2° from [101], 6.80 along b and 7.66 at 6° from [10−1], with a harmonic mean of 6.74.", "Each run chooses its own uniform k-mesh, which here has 34,560 points, so part of any difference from another run may be the mesh's.", "These figures aren't quite converged: between the two densest k-meshes that this tool runs, the lowest, the middle and the highest plasma frequency differ by 0.21, 0.17 and 0.18 eV, and their root mean square by 4%.", "A check of the slopes at some points suggests that the interpolation makes the plasma frequency about 4% too low.", "In these bands the largest site moment is 0.00 μB, against the ground state's 0.96 μB."], "run_times": {"this_calculation": ["BoltzTraP2, band interpolation and Boltzmann transport, 3 runs (11 atoms, 14 bands): from 4 s (148 irreducible k-points) to 9 s (1,101 irreducible k-points) on 4 vCPUs (AMD EPYC), summing to 17 s.", "BoltzTraP2, band interpolation and Boltzmann transport, 2 runs (11 atoms, 14 bands): 29 s (3,335 irreducible k-points) and 2.5 min (8,798 irreducible k-points) on 32 vCPUs."]}}], "notes_on_the_results": {"notes": ["The plasma frequency is 3.33 eV at 17° from [101], 3.26 along b and 3.14 at 10° from [10−1], with a root mean square of 3.25. On their own k-mesh, these sums have 1.22 states per eV and atom at the Fermi level.", "The resistivity times λ is 10.2 × 10⁻¹⁶ Ω m² along b, 10.4 at 9° from the normal to the bc plane and 11.5 at 9° from c, with a harmonic mean of 10.6.", "These figures aren't quite converged: between the two densest k-meshes that were used, the lowest, the middle and the highest plasma frequency differ by 0.13, 0.12 and 0.12 eV, and their root mean square by 4%.", "The remaining notes are on the crystal's structure and ground state.", "The ground state leaves out spin–orbit coupling, which is strong on Rh, and can change or remove the moments, and with them the order and any gap."]}, "run_times": {"this_property": ["Our DFT code, r²SCAN single point with band energies, 98 runs (22 atoms, 392 k-points, spin-polarised): from 80 s (bands at 160 k-points) to 4.5 min (bands at 224 k-points) on 16 vCPUs, summing to 4.3 h.", "BoltzTraP2, band interpolation and Boltzmann transport, 4 runs (22 atoms, 42 bands): from 7 s (96 irreducible k-points) to 24 s (1,661 irreducible k-points) on 4 vCPUs (AMD EPYC), summing to 47 s.", "BoltzTraP2, band interpolation and Boltzmann transport (22 atoms, 42 bands, 4,417 irreducible k-points): 54 s on 32 vCPUs (AMD EPYC)."]}}